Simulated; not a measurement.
{"formula": "HfRhCu2", "space_group": "I4/mmm", "property": "surface energy and work function", "of": {"face": "(1 1 2)", "termination": "HfRhCu2, with HfRhCu2 at 2.22 Å beneath it as cut"}, "method": {"name": "r²SCAN on a slab", "program": "dft", "known_error": "In our r²SCAN tests, work functions were 0.2 eV too low on average and up to 0.7 (37 faces of 16 crystals), and five elements' mean surface energies within 21% of measurement; compounds' are untested."}, "notes": ["The surface stress is rough: in our test on one face of a metal, it went from 0.8 to 1.9 N/m with the mesh and the thickness.", "The cut breaks 15.6 Hf–Cu (2.77 Å), 15.6 Rh–Cu (2.77 Å), 7.8 Cu–Cu (2.63 Å) and 7.8 Hf–Rh (2.63 Å) bonds per nm², for the two new faces together.", "The slab is bare and stoichiometric. A learned potential (PET-OMat) chose its cut and starting positions, from which r²SCAN relaxed it. A reconstruction may have been missed, and no other thickness was tried.", "The values leave out spin–orbit coupling."], "values": {"surface_energy_J_per_m2": 1.9, "work_function_eV": 4.55, "tensile_surface_stress_averaged_over_directions_N_per_m": 2.5, "outer_atoms_move_out_from_slab_middle_A": {"Rh": 0.0, "Cu": -0.06, "Hf": -0.07}}, "structure": {"cell": {"a": 3.721, "c": 8.217}, "sites": [["Hf", "2a", 0, 0, 0], ["Rh", "2b", 0, 0, 0.5], ["Cu", "4d", 0, 0.5, 0.25]], "relaxed_in": "r²SCAN", "starting_structure": "a calculated one from the Alexandria database", "slab": {"atoms": 28, "thickness_A": 15.5, "surface_cell": {"a": 4.88, "b": 5.26, "gamma": 90.0}}}, "ground_state": {"method": "r²SCAN", "program": "dft", "energy_above_hull_meV_per_atom": 0, "magnetic_order": "none"}, "run_times": {"this_property": ["The learned potential PET-OMat, first guess at the structure, which DFT may not use (4 atoms): 8 s on 4 vCPUs (AMD EPYC).", "The learned potential PET-OMat, screening and relaxations of candidate slabs, 3 runs (at most 112 atoms): from 22 s (1 face) to 65 s (13 faces) on 16 vCPUs (Intel Xeon), summing to 1.9 min.", "r²SCAN relaxation in a fixed cell, 4 runs (cell with vacuum): from 18 s (16 atoms, 100 k-points, 5 steps) to 96 s (40 atoms, 48 k-points, 4 steps) on 16 vCPUs (AMD EPYC), summing to 3.0 min.", "r²SCAN single point, 4 runs: from 34 s (8 atoms, 1,920 k-points) to 88 s (40 atoms, 96 k-points, cell with vacuum) on 16 vCPUs (AMD EPYC), summing to 3.5 min.", "r²SCAN single point, 4 runs: from 45 s (4 atoms, 3,600 k-points) to 95 s (4 atoms, 3,960 k-points) on 4 vCPUs (Intel Xeon), summing to 4.7 min.", "Together these used 2.6 vCPU-hours.", "These runs were for 4 cuts of its faces together."]}}